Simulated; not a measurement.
{"formula": "SrMnFeC2", "space_group": "I-4m2", "property": "magnetic ground state among collinear orders", "method": {"name": "r²SCAN", "program": "dft", "known_error": "On metals of V to Ni other than oxides and halides in our tests, it told rightly whether a magnet has a net moment or is an antiferromagnet in 82 of 96, made strong magnets' net moments 14% too large on average, and gave moments to 13 of 22 that have no magnetic order. Its competing phases and elements may have used any of our builds. Put on one zero, their energies agreed within 0.13 meV per atom in nine of ten, but about one magnetic run in fifty ended in another state."}, "notes": ["The moments are spins alone, and a site's is that within a sphere whose radius is about 0.4 of its atom's shortest bond.", "Moments that are too large can reverse the polarisation's sign, as they do in iron.", "r²SCAN puts the magnetic metals Cr, Fe and Co too low in energy beside many of their compounds, so one that has been made can seem unstable, most of all where that element is among its competing phases.", "In our tests r²SCAN made most magnetic metals' net moments too large, a few by over half. A weak moment can be several times too large, and even a large one may not be real."], "caution": "Some of these results are doubtful; see the notes after them.", "structure": {"cell": {"a": 3.589, "c": 10.497}, "sites": [["Sr", "2a", 0, 0, 0], ["Mn", "2c", 0, 0.5, 0.25], ["Fe", "2d", 0, 0.5, 0.75], ["C", "4e", 0, 0, 0.3242]], "relaxed_in": "r²SCAN", "starting_structure": "a calculated one from the Alexandria database"}, "values": {"magnetic_order": "ferrimagnetic", "kind_of_order_is_decided_in_this_method": true, "net_moment_μB_per_formula_unit": 1.03, "magnetisation_T": 0.18, "site_moments_μB": {"Sr": 0.04, "Mn": 2.29, "Fe": -1.41, "C": -0.09}, "spin_polarisation_at_fermi_level_percent": -12, "list_of_orders": [{"order": "the ground state's order (spins opposed in all of the Fe–Mn pairs at 2.54 Å and all at 5.25 Å)", "energy_meV_per_magnetic_atom": -73}, {"order": "spins opposed in all of the Fe–Mn pairs at 2.54 Å and none at 5.25 Å", "energy_meV_per_magnetic_atom": -66}, {"order": "spins opposed in none of the Fe–Mn pairs at 2.54 Å and all at 5.25 Å (1.4 μB on Mn and 0.7 μB on Fe)", "energy_meV_per_magnetic_atom": -3.2}, {"order": "parallel spins (1.6 μB on Mn and 0.6 μB on Fe)", "energy_meV_per_magnetic_atom": 0}]}, "ground_state": {"method": "r²SCAN", "program": "dft", "energy_above_hull_meV_per_atom": 105}, "notes_on_the_results": {"notes": ["By their coarse meshes of k-points, the list's energies can be several meV off.", "The polarisation is averaged over about 0.1 eV, and is negative since it favours the minority spin.", "Spins are opposed in all of the Fe–Mn pairs at 2.54 Å and in none of the Fe–Fe pairs at 3.59 Å.", "This is the lowest state found from 25 collinear starts. The list's distances and energies, per Mn or Fe atom, are from rougher runs with fewer k-points, on one structure close to the final one. With the two compared states relaxed and with the full k-points, this state lies 20 meV per Mn or Fe atom below parallel spins. The list leaves out further states, from +76 up."]}}